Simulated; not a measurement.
{"formula": "Sr2HfVO6", "space_group": "C2/m", "property": "orbital make-up of the electronic states", "method": {"name": "r²SCAN+U (U = 1 eV on V), with Löwdin's projections of the states", "program": "our DFT code", "known_error": "In our tests on eleven compounds of Cr to Ni, VASP's U, which acts on other orbitals than our DFT code's, gave the d states 1 to 9 points more of the valence edge, in one made the lowest empty state another band's, and moved the d states' centre up by up to 0.4 eV and the anion's p down by up to 0.6 in the five where those were compared, while another choice of orbitals often changes a share by 10 to 60% of itself."}, "notes": ["Our DFT code projects the states on free atoms' orbitals, made orthogonal by Löwdin's method, and our own script averages over energy, so counts and shares are approximate.", "A shell's centre is the mean energy of the middle 80% of its filled states, over all its element's atoms, and its marks are the means around their 10% and 90% points. Its count includes its share of the bonds, so a formally empty shell has one too.", "What a shell has below the lowest energy that is counted, as in the 2s bands of N, O and F, is left out, so its count can be short.", "Energies are from the valence-band top, and states are counted down to −12 eV. A shell may have gaps between its marks, so its centre is a mean and needn't be a level. Weight in a distant band can pull a mark far out, and the centre too.", "The U lowers the filled states of the shell that it acts on and raises the empty ones, so these figures depend on its size.", "The shares of the highest filled and the lowest empty state are means over any states that are degenerate with them. Those within 0.3 eV can differ, since a flatter band nearby can outweigh that state.", "The rest of the states lies in shells that aren't named, such as most elements' outer s, or in no orbital, as between the atoms. Most metals' empty p shells aren't projected on, so their neighbours' counts and shares take in part of that weight.", "The empty d shell of Sr is projected on for the shares, and not for the counts.", "The d shell of Sr is wide enough to take in part of the neighbours' states, so its weight in the filled states can be too high.", "These states are calculated without spin–orbit coupling, which would split Hf 5d.", "The remaining notes are on the crystal's structure and ground state.", "r²SCAN+U can choose the wrong magnetic order, or give one to a crystal that really has none.", "A U can give moments to a compound with one d electron that really has none, as it does the metal SrVO₃, and VO₂, whose ions really pair.", "With a U, an order of the d orbitals can distort a crystal far more than it really does."], "caution": "The crystal's structure or ground state is in some doubt; see the notes after the results.", "values": {"filled_shells": {"Hf 5d": {"electrons_per_atom": 1.8, "centre_eV": -4.29, "lower_mark_eV": -5.4, "upper_mark_eV": -2.6}, "V 3d": {"electrons_per_atom": 2.9, "centre_eV": -3.61, "lower_mark_eV": -5.4, "upper_mark_eV": -0.1}, "O 2p": {"electrons_per_atom": 5.1, "centre_eV": -3.32, "lower_mark_eV": -5.2, "upper_mark_eV": -1.7}}, "shares_within_0.3_eV_of_the_valence_band_top_percent": {"V 3d": 65, "O 2p": 29, "Hf 5d": 2, "Sr 4d": 2, "the rest": 2}, "shares_within_0.3_eV_of_the_conduction_band_bottom_percent": {"V 3d": 77, "O 2p": 10, "Hf 5d": 10, "Sr 4d": 2, "the rest": 1}, "shares_of_the_highest_filled_state_percent": {"V 3d": 62, "O 2p": 32, "Sr 4d": 2, "Hf 5d": 2, "the rest": 2}, "shares_of_the_lowest_empty_state_percent": {"V 3d": 77, "Hf 5d": 13, "O 2p": 8, "Sr 4d": 2, "the rest": 1}}, "structure": {"cell": {"a": 7.81, "b": 8.077, "c": 5.577, "beta": 134.39}, "sites": [["Sr", "4g", 0, 0.2492, 0], ["Hf", "2c", 0, 0, 0.5], ["V", "2d", 0, 0.5, 0.5], ["O", "4h", 0, 0.2549, 0.5], ["O", "4i", 0.2183, 0, 0.0108], ["O", "4i", 0.3004, 0, 0.5739]], "relaxed_in": "r²SCAN+U (U = 1 eV on V)", "starting_structure": "a calculated one from the Materials Project"}, "ground_state": {"method": "r²SCAN+U", "program": "our DFT code", "energy_above_hull_meV_per_atom": 22, "magnetic_order": "antiferromagnetic"}, "notes_on_the_results": {"notes": ["The remaining notes are on the crystal's structure and ground state.", "The crystal's relaxation began in space group Fm-3m with 10 atoms in the primitive cell, and didn't keep that symmetry.", "The electrons with a U may settle in several states, and this is the lowest that a search found in this cell."]}, "run_times": {"this_property": ["Our DFT code, r²SCAN+U single point with density of states, 2 runs (20 atoms, 100 k-points, 700-point k-mesh for the density of states, spin-polarised): 5.1 to 6.2 min each on 16 vCPUs (Intel Xeon).", "Of these, the runs added for the analysis of the shells (methods run: r²SCAN+U) used 82 vCPU-minutes.", "Of these, the runs added for the analysis of the band edges (methods run: r²SCAN+U) used 98 vCPU-minutes.", "A calculation may also rest on runs that weren't added for it."]}}